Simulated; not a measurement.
{"formula": "Ac2HfN2Se2", "space_group": "I4/mmm", "property": "band gap", "method": {"name": "HSE06, without phonons or spin–orbit coupling, but for the values that name the coupling", "program": "dft", "known_error": "In our tests on 150 semiconductors to which it gave 1 to 4 eV, HSE06 missed the measured gap by 0.3 eV on average, and was up to about 1 eV too narrow in ionic ones."}, "notes": ["The change that spin–orbit coupling makes to the gap is from HSE06 made self-consistent with it.", "In our tests on 16 gaps under 4 eV, HSE06 with the coupling was 0.2 eV narrower than measured on average, and it can be 1 eV narrower in an ionic crystal.", "Coordinates of k are in the reciprocal axes of the conventional cell."], "structure": {"cell": {"a": 4.355, "c": 15.842}, "sites": [["Ac", "4e", 0, 0, 0.3854], ["Hf", "2a", 0, 0, 0], ["N", "4c", 0, 0.5, 0], ["Se", "4e", 0, 0, 0.1749]], "relaxed_in": "r²SCAN", "starting_structure": "a calculated one from the Alexandria database"}, "values": {"band_gap_eV": 2.0, "gap_type": "indirect", "valence_top_at": "Γ", "conduction_bottom_at": "zone-boundary point k = (0, 0, 1)", "least_direct_gap_eV": 2.07, "least_direct_gap_at": "Γ", "band_gap_with_spin_orbit_eV": 1.79, "least_direct_gap_with_spin_orbit_eV": 1.87}, "ground_state": {"method": "r²SCAN", "program": "dft", "energy_above_hull_meV_per_atom": 3, "band_gap_eV": 1.49, "band_gap_with_spin_orbit_eV": 1.29, "magnetic_order": "none"}, "run_times": {"this_property": ["HSE06 single point with band energies (7 atoms, 147 k-points, bands at 4 k-points): 23 s on 16 vCPUs (Intel Xeon).", "HSE06 single point (7 atoms, 32 k-points): 9 s on 16 vCPUs (Intel Xeon).", "HSE06+SOC single point (7 atoms, 32 k-points): 78 s on 32 vCPUs (AMD EPYC).", "Together these used 50 vCPU-minutes."]}}